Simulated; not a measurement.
{"formula": "KLiBe2F6", "space_group": "C2/c", "property": "Bader charges", "method": {"name": "r²SCAN, with Bader's analysis of the density", "program": "our DFT code", "known_error": "In our tests on over 100 crystals, our DFT code's and VASP's mean charges of an element differed by 0.01 e in the median, and by about 0.3 e at most, in perchlorates, where our DFT code's match a calculation with all the electrons."}, "notes": ["A Bader charge is not an oxidation state: in a salt it's usually smaller, and in an alloy it also counts how the atoms share the space.", "Our own script averages the atoms' charges, and gives any maximum of the density on a bond between two like atoms of a non-metal or metalloid to those atoms.", "The remaining notes are on the crystal's structure and ground state.", "The gap of a halide in r²SCAN is typically 25 to 35% too narrow, by our tests."], "structure": {"cell": {"a": 9.553, "b": 9.298, "c": 5.124, "beta": 103.49}, "sites": [["K", "4e", 0, 0.199, 0.25], ["Li", "4e", 0, 0.5852, 0.25], ["Be", "8f", 0.2192, 0.0854, 0.8041], ["F", "8f", 0.1177, 0.4319, 0.1248], ["F", "8f", 0.1556, 0.2336, 0.74], ["F", "8f", 0.1585, 0.0116, 0.0371]], "relaxed_in": "r²SCAN", "starting_structure": "a calculated one from the Alexandria database"}, "values": {"mean_charges_e": {"K": 0.9, "Li": 0.93, "Be": 1.79, "F": -0.9}, "mean_basin_volumes_Å3": {"K": 17.2, "Li": 3.2, "Be": 1.3, "F": 14.6}}, "ground_state": {"method": "r²SCAN", "program": "our DFT code", "energy_above_hull_meV_per_atom": 14, "magnetic_order": "none"}, "run_times": {"this_property": ["Our DFT code, r²SCAN single point with Bader charges (20 atoms, 196 k-points): 6 s on 16 vCPUs (AMD EPYC)."]}}